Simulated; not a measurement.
{"formula": "MgCd4Te5", "space_group": "R3m", "property": "effective masses", "method": {"name": "r²SCAN+rVV10 without spin–orbit coupling or phonons, as the bare bands' conductivity masses, averaged over each edge's carriers at 300 K", "program": "The DFT code and BoltzTraP2 26.3.1", "known_error": "In our tests against HSE06 with spin–orbit coupling, r²SCAN's mean masses were 8% off for the electrons of 12 semiconductors and 13% off for the holes of nine, which were mostly too light."}, "notes": ["A carrier's mass is the harmonic mean over directions.", "The distance to the next band is the least at one k-point, among the states within 0.1 eV of the edge.", "Spin–orbit coupling on its heavy atoms can change the masses markedly.", "Spin–orbit coupling splits a degenerate valence top, and can make the holes' density-of-states mass lighter.", "The remaining notes are on the crystal's structure and ground state.", "The gap in r²SCAN+rVV10 is typically 20 to 30% too narrow, by our tests.", "With spin–orbit coupling a gap in r²SCAN+rVV10 is usually too narrow, so it needn't be nearer the real one than the gap without."], "structure": {"cell": {"a": 4.601, "c": 56.287}, "sites": [["Mg", "3a", 0, 0, 0], ["Cd", "3a", 0, 0, 0.1998], ["Cd", "3a", 0, 0, 0.3991], ["Cd", "3a", 0, 0, 0.6001], ["Cd", "3a", 0, 0, 0.7995], ["Te", "3a", 0, 0, 0.1496], ["Te", "3a", 0, 0, 0.3488], ["Te", "3a", 0, 0, 0.5499], ["Te", "3a", 0, 0, 0.7493], ["Te", "3a", 0, 0, 0.9504]], "relaxed_in": "r²SCAN+rVV10", "starting_structure": "a calculated one from the Alexandria database"}, "values": {"electron_mass_mₑ": 0.12, "electron_masses_by_direction_mₑ": {"in the ab plane": 0.12, "along c": 0.13}, "electron_density_of_states_mass_mₑ": 0.11, "effective_density_of_conduction_states_at_300_K_per_cm3": 9.8e+17, "conduction_bottom_at": "Γ", "distance_to_the_next_conduction_band_eV": 0.84, "hole_mass_mₑ": 0.88, "hole_masses_by_direction_mₑ": {"in the ab plane": 0.63, "along c": 4.3}, "hole_density_of_states_mass_mₑ": 1.6, "effective_density_of_valence_states_at_300_K_per_cm3": 5.1e+19, "valence_top_at": "Γ", "distance_to_the_next_valence_band_eV": 0.0}, "ground_state": {"method": "r²SCAN+rVV10", "program": "dft", "energy_above_hull_meV_per_atom": 1, "magnetic_order": "none"}, "notes_on_the_results": {"notes": ["Two bands meet at the valence top."]}, "run_times": {"this_property": ["r²SCAN+rVV10 single point with band energies (10 atoms, 25 k-points, bands at 24 k-points): 20 s on 4 vCPUs (AMD EPYC).", "r²SCAN+rVV10 single point with band energies, 5 runs (10 atoms, 25 k-points): from 14 s (bands at 74 k-points) to 28 s (bands at 320 k-points) on 16 vCPUs (AMD EPYC), summing to 1.9 min.", "BoltzTraP2, band interpolation and Boltzmann transport (10 atoms, 8 bands, 422 irreducible k-points): 11 s on 4 vCPUs (AMD EPYC).", "Together these used 32 vCPU-minutes."]}}